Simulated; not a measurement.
{"formula": "Rb2MgSnCl6", "space_group": "Fm-3m", "property": "Bader charges", "method": {"name": "r²SCAN+rVV10, with Bader's analysis of the density", "program": "our DFT code", "known_error": "In our tests on over 100 crystals, our DFT code's and VASP's mean charges of an element differed by 0.01 e in the median, and by about 0.3 e at most, in perchlorates, where our DFT code's match a calculation with all the electrons."}, "notes": ["A Bader charge is not an oxidation state: in a salt it's usually smaller, and in an alloy it also counts how the atoms share the space.", "Our own script averages the atoms' charges, and gives any maximum of the density on a bond between two like atoms of a non-metal or metalloid to those atoms.", "The values leave out spin–orbit coupling.", "The remaining notes are on the crystal's structure and ground state.", "The gap of a halide in r²SCAN+rVV10 is typically 25 to 35% too narrow, by our tests."], "structure": {"cell": {"a": 10.478}, "sites": [["Rb", "8c", 0.25, 0.25, 0.25], ["Mg", "4a", 0, 0, 0], ["Sn", "4b", 0.5, 0.5, 0.5], ["Cl", "24e", 0.2365, 0, 0]], "relaxed_in": "r²SCAN+rVV10", "starting_structure": "a calculated one from the Open Quantum Materials Database"}, "values": {"mean_charges_e": {"Rb": 0.9, "Mg": 1.74, "Sn": 1.38, "Cl": -0.82}, "mean_basin_volumes_Å3": {"Rb": 30.6, "Mg": 5.4, "Sn": 20.4, "Cl": 33.5}}, "ground_state": {"method": "r²SCAN+rVV10", "program": "our DFT code", "energy_above_hull_meV_per_atom": 45, "magnetic_order": "none"}, "run_times": {"this_property": ["Our DFT code, r²SCAN+rVV10 single point with Bader charges (10 atoms, 5×5×5 k-mesh): 13 s on 4 vCPUs (Intel Xeon)."]}}